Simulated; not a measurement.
{"formula": "Ba3SrF8", "space_group": "I4/mmm", "property": "electric field gradients and quadrupole couplings", "method": {"name": "r²SCAN", "program": "dft", "known_error": "In our tests on 74 crystals, 83 quadrupole couplings of various elements lay typically 10% from the measured ones, and within 25% four times in five, though small ones can be far off."}, "notes": ["The gradients are for atoms at rest. Vzz is the tensor's principal value of largest size. A coupling is the size of eQVzz/h, for the isotope's tabulated quadrupole moment Q (Stone, IAEA, INDC(NDS)-0833, 2021). A site's number counts its element's sites in the structure's order.", "The remaining notes are on the crystal's structure and ground state.", "The gap of a halide in r²SCAN is typically 25 to 35% too narrow, by our tests."], "values": {"sites": {"Ba1": {"Vzz_1e21_V_per_m2": 4.87, "asymmetry": 0.0, "Vzz_axis": "along c", "isotope": "137Ba", "quadrupole_coupling_size_MHz": 27.8, "highest_NQR_line_MHz": 13.9}, "Ba2": {"Vzz_1e21_V_per_m2": -2.3, "asymmetry": 0.0, "Vzz_axis": "along c", "isotope": "137Ba", "quadrupole_coupling_size_MHz": 13.1, "highest_NQR_line_MHz": 6.55}, "Sr": {"Vzz_1e21_V_per_m2": 0.019, "asymmetry": 0.0, "isotope": "87Sr", "quadrupole_coupling_size_MHz": 0.143, "highest_NQR_line_MHz": 0.024}, "F": {"Vzz_1e21_V_per_m2": 0.64, "asymmetry": 0.29}}}, "structure": {"cell": {"a": 6.097, "c": 12.177}, "sites": [["Ba", "2a", 0, 0, 0], ["Ba", "4d", 0, 0.5, 0.25], ["Sr", "2b", 0, 0, 0.5], ["F", "16m", 0.2416, 0.2416, 0.3788]], "relaxed_in": "r²SCAN", "starting_structure": "a calculated one, made by putting other elements into a structure from the Materials Project or the Crystallography Open Database and relaxing it with the learned potential PET-OMat"}, "ground_state": {"method": "r²SCAN", "program": "dft", "energy_above_hull_meV_per_atom": 10, "magnetic_order": "none"}, "run_times": {"this_property": ["r²SCAN single point with electric field gradients (12 atoms, 200 k-points): 9 s on 4 vCPUs (AMD EPYC)."]}}